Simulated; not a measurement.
{"formula": "U4RuPt", "space_group": "P1", "property": "Bader charges", "method": {"name": "r²SCAN, with Bader's analysis of the density", "program": "our DFT code", "known_error": "In our tests on over 100 crystals, our DFT code's and VASP's mean charges of an element differed by 0.01 e in the median, and by about 0.3 e at most, in perchlorates, where our DFT code's match a calculation with all the electrons."}, "notes": ["A Bader charge is not an oxidation state: in a salt it's usually smaller, and in an alloy it also counts how the atoms share the space.", "Our own script averages the atoms' charges, and gives any maximum of the density on a bond between two like atoms of a non-metal or metalloid to those atoms.", "Electrons between the atoms, as in an electride, count as an atom's unless the density has a maximum there.", "The values leave out spin–orbit coupling.", "The remaining notes are on the crystal's structure and ground state.", "A partly filled 5f shell has several states in r²SCAN, and a calculation can end in one that is up to 0.1 eV per atom above the lowest, with another gap and another ranking of the magnetic orders. In our tests, r²SCAN's volumes for metals with moments on uranium ran from 4% too small to 7% too large.", "DFT can miss strong correlation in the 5f bands of uranium, so the real states at the Fermi level may be quite different.", "r²SCAN can give a metal moments that are too large, or that the real one lacks, and can choose the wrong order."], "caution": "The crystal's structure or ground state is in some doubt; see the notes after the results.", "values": {"mean_charges_e": {"U": 0.64, "Ru": -1.04, "Pt": -1.52}, "mean_basin_volumes_Å3": {"U": 19.3, "Ru": 19.0, "Pt": 21.7}}, "structure": {"cell": {"a": 4.514, "b": 5.309, "c": 5.378, "alpha": 80.76, "beta": 69.87, "gamma": 78.68}, "sites": [["U", "1a", 0, 0, 0], ["U", "1a", 0.0673, 0.592, 0.5639], ["U", "1a", 0.3193, 0.0169, 0.3219], ["U", "1a", 0.4135, 0.5853, 0.8565], ["Ru", "1a", 0.6501, 0.1045, 0.6682], ["Pt", "1a", 0.7504, 0.4812, 0.2293]], "relaxed_in": "r²SCAN", "starting_structure": "a calculated one from the Alexandria database"}, "ground_state": {"method": "r²SCAN", "program": "our DFT code", "energy_above_hull_meV_per_atom": 51, "magnetic_order": "antiferromagnetic", "kind_of_order_is_decided_in_this_method": false}, "notes_on_the_results": {"notes": ["The remaining notes are on the crystal's structure and ground state.", "The ground state's moments on uranium are the spins alone, without the orbital moments that spin–orbit coupling brings. The real moments on uranium, and their order, may be quite different, and in many such metals they vanish.", "The magnetic order is undecided, since the lowest states are too close to rank with confidence."]}, "run_times": {"this_property": ["Our DFT code, r²SCAN single point with Bader charges (12 atoms, 432 k-points, spin-polarised): 12 min on 16 vCPUs (Intel Xeon)."]}}